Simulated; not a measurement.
{"formula": "SrZnOSe", "space_group": "P6_3mc", "property": "Seebeck coefficient against doping and temperature", "of": {"carriers": "holes"}, "method": {"name": "Boltzmann equation at a constant relaxation time, on HSE06's bands with spin–orbit coupling", "program": "The DFT code and BoltzTraP2 26.3.1", "known_error": "In our only tests with gaps over 1 eV in r²SCAN, on three oxides and TiCoSb, whose gaps reach 2.2 eV, it fell short of all 14 measured coefficients, typically by a third. Our tests had bands that were fitted to HSE06's levels at fewer k-points. Our checks add no k-points between the lines that a note describes, so a value can occasionally be off by several times what they show, above all where many bands cross near an edge, as in a supercell."}, "notes": ["Each mass is that of one parabolic band with as many holes and the same conductivity or Seebeck coefficient.", "The values without an axis are for grains of all orientations side by side.", "While one sign of carrier conducts, the coefficient depends on how the relaxation time changes with energy, and not on its length. The second set of values has scattering in proportion to the density of states, which in doped crystals missed measurements by more, nearly always falling short, and sometimes had the wrong sign.", "Doping only moves the Fermi level in the static crystal's bands, which is crude at 10²¹ per cm³. Phonon drag and polarons are left out, and whether the crystal can be so doped or so heated isn't calculated.", "The remaining notes are on the crystal's structure and ground state.", "The gap in r²SCAN is typically 20 to 30% too narrow, by our tests."], "structure": {"cell": {"a": 4.019, "c": 11.812}, "sites": [["Sr", "2b", "1/3", "2/3", 0], ["Zn", "2a", 0, 0, 0.2188], ["O", "2a", 0, 0, 0.059], ["Se", "2b", "1/3", "2/3", 0.298]], "relaxed_in": "r²SCAN", "starting_structure": "a calculated one, made by putting other elements into a structure from the Materials Project or the Crystallography Open Database and relaxing it with the learned potential PET-OMat"}, "values": {"net_doping_per_cm3": [1e+18, 1e+19, 1e+20, 1e+21], "seebeck_coefficient_microvolt_per_K": {"300 K": [443, 252, 105, 45], "600 K": [568, 372, 197, 86], "900 K": [648, 450, 264, 119]}, "seebeck_coefficient_with_scattering_by_density_of_states_microvolt_per_K": {"300 K": [375, 184, 39, 21], "600 K": [478, 282, 108, 38], "900 K": [548, 351, 167, 56]}, "seebeck_coefficient_by_axis_microvolt_per_K": {"a": {"300 K": [442, 251, 105, 46], "600 K": [567, 372, 198, 86], "900 K": [648, 451, 264, 120]}, "c": {"300 K": [459, 267, 110, null], "600 K": [572, 376, 195, null], "900 K": [null, null, null, null]}}, "conductivity_over_relaxation_time_1e18_per_ohm_m_s": {"300 K": [0.049, 0.47, 3.6, 23], "600 K": [0.036, 0.35, 3.1, 23], "900 K": [0.029, 0.29, 2.7, 22]}, "conductivity_over_relaxation_time_by_axis_1e18_per_ohm_m_s": {"a": {"300 K": [0.069, 0.67, 5.1, 33], "600 K": [0.05, 0.49, 4.4, 32], "900 K": [0.041, 0.41, 3.9, 31]}, "c": {"300 K": [0.0082, 0.08, 0.7, null], "600 K": [0.0065, 0.064, 0.59, null], "900 K": [null, null, null, null]}}, "fermi_level_below_the_valence_band_top_eV": {"300 K": [-0.07, -0.01, 0.09, 0.29], "600 K": [-0.21, -0.09, 0.05, 0.28], "900 K": [-0.38, -0.2, -0.01, 0.26]}, "conductivity_mass_in_electron_masses": {"300 K": [0.58, 0.6, 0.77, 1.2], "600 K": [0.79, 0.8, 0.9, 1.2], "900 K": [0.97, 0.97, 1.0, 1.3]}, "seebeck_mass_in_electron_masses": {"300 K": [0.68, 0.69, 0.82, 1.5], "600 K": [0.89, 0.9, 1.0, 1.5], "900 K": [1.1, 1.1, 1.2, 1.5]}, "highest_power_factor_over_relaxation_time_1e10_W_per_m_K2_s": {"300 K": 4.9, "600 K": 17, "900 K": 31}, "doping_at_that_power_factor_per_cm3": {"300 K": 7e+20, "600 K": 8e+20, "900 K": 1e+21}, "seebeck_coefficient_at_that_power_factor_microvolt_per_K": {"300 K": 54, "600 K": 93, "900 K": 121}, "with_a_coefficient_of_at_least_100_microvolt_per_K": {"highest_power_factor_over_relaxation_time_1e10_W_per_m_K2_s": {"300 K": 4.0, "600 K": 17}, "doping_at_that_power_factor_per_cm3": {"300 K": 7e+19, "600 K": 7e+20}, "seebeck_coefficient_at_that_power_factor_microvolt_per_K": {"300 K": 125, "600 K": 101}}, "gap_of_these_bands_eV": 3.07}, "ground_state": {"method": "r²SCAN", "program": "dft", "energy_above_hull_meV_per_atom": 0, "magnetic_order": "none"}, "notes_on_the_results": {"notes": ["HSE06's levels were calculated at every k-point. A rough fit to them, from r²SCAN's bands, served only to choose the first of those k-points.", "The bands have a gap of 3.07 eV, against a gap of 2.54 eV in r²SCAN with spin–orbit coupling.", "Within 0.3 eV of their top, the valence bands have maxima at Γ (one valley), at A (one valley, in one spin–orbit branch, 0.08 eV lower) and at Γ (one valley, 0.19 eV lower). Valleys with a barrier of under 15 meV between them count as one. Where the coupling parts the spins, a valley that is named for a point may lie beside it. Where two bands cross, the interpolation can make the crossing look like a valley.", "The sums count the calculated bands' states within 1.2 eV of the band edges, with BoltzTraP2's limit on the Fermi function's argument (fd._FD_XMAX) set to 60. For the second set, our script finds the mean squared velocity at each energy in bins of 0.005 meV, on up to eight randomly shifted k-meshes.", "BoltzTraP2 interpolated the bands from 84 k-points that symmetry leaves distinct, and misses further points near the edges by about 1 meV. The crystal's lattice planes lie up to 11.8 Å apart, so each k-point near a band edge was put on a line of 16 across the zone, at right angles to those planes. As a check, the sums were repeated with lines of half as many, and with a Fourier series that is smoother from one line to the next, each time with other random shifts. That changes the given tables of Seebeck coefficients and conductivities by 5% or less, with a coefficient's size taken as at least 86 μV/K and at most 500. Any that it changes by over 5%, or doesn't give, is null, as is an axis's coefficient wherever its conductivity is. So is any mass or power factor that rests on one, or itself changes by over 10%, or whose best doping isn't settled.", "The highest power factor is sought among the dopings of 10¹⁷ to 10²¹ per cm³ that give the coefficient the carriers' own sign, and leave the Fermi level within 0.5 eV of the gap. At 300 and 600 K its coefficient is under 100 μV/K in size, so the carriers' own conduction of heat would leave a poor thermoelectric."]}, "run_times": {"this_property": ["r²SCAN+SOC single point with band energies, 2 runs (8 atoms, 72 k-points): 8 s (bands at 27 k-points) and 18 s (bands at 36 k-points) on 16 vCPUs (AMD EPYC).", "r²SCAN+SOC single point with band energies, 2 runs (8 atoms, 72 k-points): 43 s (bands at 8 k-points) and 56 s (bands at 9 k-points) on 4 vCPUs (Intel Xeon).", "Gaussian-process model of a hybrid's correction to the bands, 3 runs: 1 s each on 4 vCPUs (AMD EPYC), summing to 3 s.", "HSE06+SOC single point with band energies, 2 runs (8 atoms, 32 k-points, light settings): 1.7 min (bands at 14 k-points) and 2.9 min (bands at 19 k-points) on 16 vCPUs (AMD EPYC).", "HSE06+SOC single point with band energies, 2 runs (8 atoms, 32 k-points, light settings): 2.7 min (bands at 32 k-points) and 18 min (bands at 72 k-points) on 16 vCPUs (Intel Xeon).", "BoltzTraP2, band interpolation and Boltzmann transport, 3 runs (8 atoms, 16 bands): from 27 s to 37 s (both of those: 84 irreducible k-points) on 4 vCPUs (Intel Xeon), summing to 94 s.", "BoltzTraP2, band interpolation and search for valleys (8 atoms, 16 bands, 52 irreducible k-points): 3 s on 4 vCPUs (Intel Xeon).", "Together these used 7.2 vCPU-hours."]}}